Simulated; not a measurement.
{"formula": "Sr6P2NCl3", "space_group": "C2/m", "property": "electric field gradients and quadrupole couplings", "method": {"name": "r²SCAN+rVV10", "program": "dft", "known_error": "In our tests on 74 crystals, 83 quadrupole couplings of various elements lay typically 10% from the measured ones, and within 25% four times in five, though small ones can be far off."}, "notes": ["The gradients are for atoms at rest. Vzz is the tensor's principal value of largest size. A coupling is the size of eQVzz/h, for the isotope's tabulated quadrupole moment Q (Stone, IAEA, INDC(NDS)-0833, 2021). A site's number counts its element's sites in the structure's order.", "The remaining notes are on the crystal's structure and ground state.", "The gap in r²SCAN+rVV10 is typically 20 to 30% too narrow, by our tests."], "values": {"sites": {"Sr1": {"Vzz_1e21_V_per_m2": 3.71, "asymmetry": 0.05, "isotope": "87Sr", "quadrupole_coupling_size_MHz": 27.3, "highest_NQR_line_MHz": 4.56}, "Sr2": {"Vzz_1e21_V_per_m2": 3.5, "asymmetry": 0.04, "isotope": "87Sr", "quadrupole_coupling_size_MHz": 25.8, "highest_NQR_line_MHz": 4.31}, "P": {"Vzz_1e21_V_per_m2": 1.76, "asymmetry": 0.0}, "N": {"Vzz_1e21_V_per_m2": 1.18, "asymmetry": 0.17, "isotope": "14N", "quadrupole_coupling_size_MHz": 0.583, "highest_NQR_line_MHz": 0.462}, "Cl1": {"Vzz_1e21_V_per_m2": 1.97, "asymmetry": 0.42, "Vzz_axis": "at 49° to its shortest bond (to Sr)", "isotope": "35Cl", "quadrupole_coupling_size_MHz": 3.9, "highest_NQR_line_MHz": 2.01}, "Cl2": {"Vzz_1e21_V_per_m2": -1.27, "asymmetry": 0.45, "Vzz_axis": "at 42° to its shortest bond (to Sr)", "isotope": "35Cl", "quadrupole_coupling_size_MHz": 2.51, "highest_NQR_line_MHz": 1.3}}}, "structure": {"cell": {"a": 7.338, "b": 12.723, "c": 7.444, "beta": 109.15}, "sites": [["Sr", "4i", 0.235, 0, 0.7942], ["Sr", "8j", 0.222, 0.1521, 0.21], ["P", "4g", 0, 0.3326, 0], ["N", "2a", 0, 0, 0], ["Cl", "2d", 0, 0.5, 0.5], ["Cl", "4h", 0, 0.1626, 0.5]], "relaxed_in": "r²SCAN+rVV10", "starting_structure": "a calculated one from the Alexandria database"}, "ground_state": {"method": "r²SCAN+rVV10", "program": "dft", "energy_above_hull_meV_per_atom": 38, "magnetic_order": "none"}, "notes_on_the_results": {"notes": ["By Löwdin's projections, Cl1's p orbital along the axis of Vzz holds 1.81 electrons, and the two across it 1.83 each on average; Cl2's p orbital along the axis of Vzz holds 1.82 electrons, and the two across it 1.82 each on average. These counts move charge from anions to cations, so they compare only between sites with like neighbours, and to about 0.03 electron. In our tests an imbalance of under 0.2 electron followed the gradient poorly."]}, "run_times": {"this_property": ["r²SCAN+rVV10 single point with electric field gradients (12 atoms, 5×5×5 k-mesh): 12 s on 16 vCPUs (Intel Xeon).", "r²SCAN+rVV10 single point (12 atoms, 5×5×5 k-mesh): 17 s on 16 vCPUs (Intel Xeon).", "Together these used 7.7 vCPU-minutes."]}}